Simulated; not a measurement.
{"formula": "ErCuIn", "space_group": "P-62m", "property": "relaxed structure and formation energy", "method": {"name": "r²SCAN", "program": "our DFT code", "known_error": "On compounds of trivalent lanthanides with 4f in the core in our tests, it missed measured volumes by 1.5% and five formation enthalpies by 0.1 eV per atom on average. Its competing phases and elements may have used one too. Put on one zero, their energies agreed within 0.13 meV per atom in nine of ten, but about one magnetic run in fifty ended in another state."}, "notes": ["A learned potential took the relaxation's first steps, and DFT finished it. No distortion of lower symmetry was looked for, except any that an order of spins or orbitals brings, so the crystal may be unstable against one.", "The hull is built from a list of measured and predicted phases of these elements, in the same method. Most of those were relaxed by a learned potential and then loosely by DFT, which in a few left the potential's cell as it was.", "The states at the Fermi level are averaged over about 0.1 eV.", "A label such as Cu1 counts that element's sites, in the structure's order.", "The formation energy is relative to hcp Er (taken without spin, though weak 5d moments would lower it by about 20 meV per atom), fcc Cu and tetragonal In.", "Our list of phases has no other structure of this formula, so none was compared.", "Er is calculated as trivalent, with its 4f electrons held in the core, so their moment and levels are left out. Its PAW file is pslibrary's, regenerated with an added f projector that was set by agreement with VASP.", "Holding 4f in the core leaves false steps in formation energy from one lanthanide to the next. The energy above the hull mostly cancels these steps. A frozen 4f shell overstates the lanthanides' contraction. In our r²SCAN tests against measured cells, insulators' volumes were typically 2% too large with Pr or Nd and 1 to 2% too small with Dy to Tm, against 0.5% too large with Y, La or Lu."], "values": {"formation_energy_eV_per_atom": -0.506, "energy_above_hull_meV_per_atom": 0, "band_gap_eV": 0.0, "states_at_fermi_level_per_eV_per_atom": 0.35, "unenhanced_sommerfeld_coefficient_mJ_per_K2_per_mol_of_atoms": 0.82, "density_g_per_cm3": 9.43, "volume_Å3_per_atom": 20.28, "magnetic_order_without_4f_moments": "none", "dimensions_of_bonding": 3, "is_polar": false, "nearest_neighbours_Å": {"Cu–In": 2.7, "Er–Cu": 2.95}, "neighbours": {"Er": "5 Cu (4 at 2.95 and 1 at 3.04 Å) and 6 In (2 at 3.13 and 4 at 3.28 Å)", "Cu1": "6 In at 2.70 Å and 3 Er at 3.04 Å", "Cu2": "3 In at 2.80 Å and 6 Er at 2.95 Å", "In": "4 Cu (2 at 2.70 and 2 at 2.80 Å), 6 Er (2 at 3.13 and 4 at 3.28 Å) and 2 In at 3.30 Å"}, "shortest_distances_of_other_pairs_Å": {"Er–Er": 3.82, "Cu–Cu": 3.82}, "lowest_mixture_of_other_formulas": [{"formula": "Er2CuIn3", "space_group": "P3m1", "share_of_atoms": 0.462, "formation_energy_eV_per_atom": -0.515, "structure_is_from": "the Materials Project"}, {"formula": "Er2Cu2In", "space_group": "P4/mbm", "share_of_atoms": 0.385, "formation_energy_eV_per_atom": -0.463, "structure_is_from": "the Materials Project"}, {"formula": "ErCu4In", "space_group": "F-43m", "share_of_atoms": 0.154, "formation_energy_eV_per_atom": -0.331, "structure_is_from": "the Materials Project"}], "energy_above_that_mixture_meV_per_atom": -40}, "structure": {"cell": {"a": 7.424, "c": 3.825}, "sites": [["Er", "3f", 0.4094, 0, 0], ["Cu", "1a", 0, 0, 0], ["Cu", "2d", "1/3", "2/3", 0.5], ["In", "3g", 0.7431, 0, 0.5]], "relaxed_in": "r²SCAN", "before_relaxation": {"source": "a calculated one from the Materials Project", "space_group": "P-62m", "cell": {"a": 7.365, "c": 3.891}, "sites": [["Er", "3f", 0.4103, 0, 0], ["Cu", "1a", 0, 0, 0], ["Cu", "2d", "1/3", "2/3", 0.5], ["In", "3g", 0.7453, 0, 0.5]]}}, "measured": ["The measured magnetic order is antiferromagnetic, by magnetic susceptibility, at low temperature (Szytuła et al., Chemistry of Metals and Alloys, 2008). The calculation holds the 4f electrons of Er in the core, and so leaves out their moments.", "The measured Néel temperature is 3.1 K, by magnetic susceptibility (Szytuła et al., Chemistry of Metals and Alloys, 2008). The calculation holds the 4f electrons of Er in the core, and so leaves out their moments.", "A real order can be non-collinear, or repeat over a longer distance than any of the few arrangements that are calculated."], "notes_on_the_results": {"notes": ["The relaxed crystal is itself among the listed phases, one from the Materials Project, and the Materials Project or the COD lists a sample in its space group.", "No lower state came from starting with parallel or opposed spins."]}, "run_times": {"relaxation_and_ground_state": ["The learned potential PET-OMat, first guess at the structure, which DFT may not use (9 atoms): 8 s on 4 vCPUs (AMD EPYC).", "Our DFT code, r²SCAN single point, 9 runs: from 15 s (9 atoms, 250 k-points, light settings) to 57 s (18 atoms, 5×5×5 k-mesh, spin-polarised, light settings) on 4 vCPUs (AMD EPYC), summing to 4.4 min.", "Our DFT code, r²SCAN single point, 3 runs (18 atoms, spin-polarised, light settings): from 26 s (5×5×5 k-mesh) to 55 s (180 k-points) on 16 vCPUs (AMD EPYC), summing to 1.9 min.", "Our DFT code, r²SCAN relaxation (9 atoms, 250 k-points, 8 steps): 38 s on 4 vCPUs (AMD EPYC).", "Our DFT code, r²SCAN relaxation (9 atoms, 637 k-points, 5 steps): 15 s on 16 vCPUs (AMD EPYC).", "Our DFT code, r²SCAN single point with band energies (9 atoms, 270 k-points, bands at 128 k-points): 17 s on 16 vCPUs (AMD EPYC).", "Together these used 60 vCPU-minutes."]}}